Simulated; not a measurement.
{"material": "amorphous Ta₀.₉Hf₀.₁O₂.₄₅ on Ge", "family": "amorphous insulators on silicon, germanium and other cubic channels", "design": {"channel": "Ge", "host": "Ta", "guest": "Hf", "share": 0.1, "nitrogen": 0}, "what": "one periodic stack of amorphous Ta₀.₉Hf₀.₁O₂.₄₅ and Ge(001), with two interfaces", "formula": "Hf3Ta30Ge88O97", "method": "A stack is periodic, with two abrupt interfaces on Ge(001), and has no native oxide, interlayer, hydrogen or fixed charge. The insulator has just enough extra anions to take the electrons of the faces' cut bonds. The insulator was melted and quenched between the faces by the learned potential PET-MAD, with every mass set to 25 u, under restraints that keep the channel whole, its back bonds free of anions, the anions apart and the film unpolarised. Then r²SCAN relaxed it for up to about eight steps at one k-point, with the channel's inner planes held, and lined up the two sides by the potentials at their atoms. The insulator's edges are medians over 6 cells of the glass alone, which PET-MAD quenched and r²SCAN relaxed. They are from PBE0 with 1/ε∞ of exact exchange, in one snapshot of PET-MAD's zero-point and 300 K vibrations. The channel's edges are HSE06's at r²SCAN's lattice, with the valence edge raised as spin–orbit coupling raises r²SCAN's. The code is our DFT code, but for the channel's lattice and spin–orbit shift and the glass's ε∞, which are VASP's.", "check_against_measurements": {"summary": "This method failed its check, against internal photoemission from one group on 12 channels and photoemission from seven groups on silicon. Between channels, a change in the insulator's conduction edge over the channel's valence edge was 0.68 eV off (root mean square), where 0.5 was allowed and predicting no change gives 0.70. A change of insulator was 0.69 eV off for electrons, against 0.64, and 0.87 for holes, against 0.92. Without silica, both were about twice as far off as predicting no change. Against internal photoemission, the conduction edges of insulators other than silica lay 0.5 eV too low on silicon, on average, and 0.5 eV too high on germanium. Barriers for holes were 0.7 eV too high on average, and Al₂O₃'s and HfO₂'s on silicon 0.9 to 2.3 eV too high. Nine of the alloy channels weren't compared, SiGe among them. The channel's gap, which the barrier for electrons subtracts, is unchecked, as are the density, the permittivity and the bonds.", "properties": {}}, "caveats": ["The potential feels no long-range field, and it sets where the ions near the interface end up, and so the interface's dipole. Melting eight pairs again in r²SCAN moved their mean barriers by up to 0.7 eV, and the standard errors leave that out.", "A stack has a gap if r²SCAN gives it over 0.3 eV at its one k-point. The others are averaged in, and the mean is unsound if they are the majority.", "By our own rule, a cell is partly crystallised if its cations' strongest Bragg peak is over half a perfect crystal's. Glassy ones have 0.15 to 0.4 of it, and some lie between.", "The hybrid's gaps of these glasses can miss those of real films by about 2 eV either way. Silica's is 9.9 eV against a measured 8.9 (Afanas'ev and Stesmans, 2000)."], "this_stack": {"electron_barrier_ev": 1.487, "hole_barrier_ev": 3.52, "r2scan_gap_at_one_k_point_ev": 0.672}, "mean_of_all_stacks": {"electron_barrier_ev": 1.571, "hole_barrier_ev": 3.436, "percent_with_a_gap": 100.0}, "partly_crystallised": false, "strongest_bragg_peak_of_the_cations": 0.233, "mean_atom_of_the_channel_faces": {"bonds_to_insulator_anions": 2.25, "bonds_to_insulator_cations": 0.0, "bonds_along_the_face": 0.0, "share_with_under_four_bonds": 0.0}, "largest_force_left_ev_angstrom": 0.068, "quench_ps": 13.8, "structure_from_learned_potential": {"lattice_angstrom": [[11.361, 0.0, 0.0], [0.0, 11.361, 0.0], [0.0, 0.0, 32.166]], "sites_fractional": [["Ge", 0.9945, 0.0095, 0.4254], ["Ge", 0.2933, 0.2832, 0.4489], ["Ge", 0.0544, 0.5273, 0.4528], ["Ge", 0.222, 0.7741, 0.4476], ["Ge", 0.4651, 0.9458, 0.4484], ["Ge", 0.751, 0.242, 0.4358], ["Ge", 0.489, 0.509, 0.4393], ["Ge", 0.8046, 0.779, 0.4478], ["Ge", 0.1373, 0.3788, 0.4031], ["Ge", 0.3865, 0.1212, 0.4048], ["Ge", 0.1324, 0.8814, 0.3906], ["Ge", 0.3614, 0.642, 0.3984], ["Ge", 0.6298, 0.3871, 0.399], ["Ge", 0.865, 0.1309, 0.3859], ["Ge", 0.6281, 0.8635, 0.4037], ["Ge", 0.8984, 0.6231, 0.4038], ["Ge", 0.0082, 0.259, 0.3539], ["Ge", 0.2612, 0.0116, 0.3535], ["Ge", 0.0026, 0.7499, 0.353], ["Ge", 0.2532, 0.5023, 0.3545], ["Ge", 0.5051, 0.2516, 0.3564], ["Ge", 0.7393, 0.9911, 0.3526], ["Ge", 0.5034, 0.7466, 0.3549], ["Ge", 0.7595, 0.5082, 0.3562], ["Ge", 0.125, 0.125, 0.309], ["Ge", 0.375, 0.375, 0.309], ["Ge", 0.125, 0.625, 0.309], ["Ge", 0.375, 0.875, 0.309], ["Ge", 0.625, 0.125, 0.309], ["Ge", 0.875, 0.375, 0.309], ["Ge", 0.625, 0.625, 0.309], ["Ge", 0.875, 0.875, 0.309], ["Ge", 0.0, 0.0, 0.2649], ["Ge", 0.25, 0.25, 0.2649], ["Ge", 0.0, 0.5, 0.2649], ["Ge", 0.25, 0.75, 0.2649], ["Ge", 0.5, 0.0, 0.2649], ["Ge", 0.75, 0.25, 0.2649], ["Ge", 0.5, 0.5, 0.2649], ["Ge", 0.75, 0.75, 0.2649], ["Ge", 0.125, 0.375, 0.2207], ["Ge", 0.375, 0.125, 0.2207], ["Ge", 0.125, 0.875, 0.2207], ["Ge", 0.375, 0.625, 0.2207], ["Ge", 0.625, 0.375, 0.2207], ["Ge", 0.875, 0.125, 0.2207], ["Ge", 0.625, 0.875, 0.2207], ["Ge", 0.875, 0.625, 0.2207], ["Ge", 0.0, 0.25, 0.1766], ["Ge", 0.25, 0.0, 0.1766], ["Ge", 0.0, 0.75, 0.1766], ["Ge", 0.25, 0.5, 0.1766], ["Ge", 0.5, 0.25, 0.1766], ["Ge", 0.75, 0.0, 0.1766], ["Ge", 0.5, 0.75, 0.1766], ["Ge", 0.75, 0.5, 0.1766], ["Ge", 0.125, 0.125, 0.1324], ["Ge", 0.375, 0.375, 0.1324], ["Ge", 0.125, 0.625, 0.1324], ["Ge", 0.375, 0.875, 0.1324], ["Ge", 0.625, 0.125, 0.1324], ["Ge", 0.875, 0.375, 0.1324], ["Ge", 0.625, 0.625, 0.1324], ["Ge", 0.875, 0.875, 0.1324], ["Ge", 0.0044, 0.9994, 0.0872], ["Ge", 0.2512, 0.2473, 0.0865], ["Ge", 0.9992, 0.5057, 0.0879], ["Ge", 0.2484, 0.7519, 0.0858], ["Ge", 0.496, 0.0022, 0.0891], ["Ge", 0.7548, 0.2488, 0.0918], ["Ge", 0.502, 0.5008, 0.0881], ["Ge", 0.7517, 0.7465, 0.0888], ["Ge", 0.1328, 0.3857, 0.0458], ["Ge", 0.3719, 0.1165, 0.0407], ["Ge", 0.1146, 0.8667, 0.039], ["Ge", 0.39, 0.6358, 0.0435], ["Ge", 0.6381, 0.3765, 0.0491], ["Ge", 0.899, 0.1531, 0.0487], ["Ge", 0.631, 0.8821, 0.0493], ["Ge", 0.883, 0.6372, 0.0423], ["Ge", 0.0045, 0.3, 0.9926], ["Ge", 0.2698, 0.9659, 0.9942], ["Ge", 0.9637, 0.7728, 0.9838], ["Ge", 0.2802, 0.4924, 0.0032], ["Ge", 0.54, 0.2225, 0.0094], ["Ge", 0.7613, 0.0216, 0.0158], ["Ge", 0.5042, 0.7796, 0.0007], ["Ge", 0.7753, 0.4824, 0.0034], ["O", 0.5327, 0.0713, 0.9077], ["O", 0.7194, 0.5402, 0.8793], ["Hf", 0.0271, 0.0608, 0.8249], ["Ta", 0.7393, 0.2011, 0.8002], ["O", 0.0185, 0.4872, 0.5033], ["O", 0.2897, 0.4782, 0.5512], ["Ta", 0.734, 0.4362, 0.7215], ["O", 0.7163, 0.3581, 0.832], ["O", 0.8979, 0.1768, 0.8144], ["O", 0.5366, 0.2661, 0.9548], ["O", 0.588, 0.7536, 0.9552], ["O", 0.4885, 0.494, 0.9089], ["Hf", 0.9989, 0.4167, 0.5604], ["Ta", 0.9161, 0.7692, 0.6999], ["O", 0.3606, 0.0983, 0.8337], ["O", 0.2896, 0.3565, 0.8199], ["O", 0.2253, 0.988, 0.941], ["O", 0.0171, 0.2464, 0.5438], ["O", 0.7322, 0.5743, 0.5609], ["O", 0.1499, 0.1018, 0.7789], ["Ta", 0.4536, 0.7633, 0.8463], ["O", 0.8054, 0.0924, 0.9335], ["O", 0.7428, 0.7801, 0.7051], ["O", 0.785, 0.8523, 0.6107], ["Ta", 0.5834, 0.4312, 0.8618], ["O", 0.5638, 0.6958, 0.8771], ["Ta", 0.411, 0.3641, 0.9319], ["O", 0.8988, 0.6439, 0.6553], ["O", 0.149, 0.5312, 0.7854], ["O", 0.6182, 0.0287, 0.5738], ["O", 0.8388, 0.7219, 0.9531], ["O", 0.7451, 0.0611, 0.7654], ["Ta", 0.4059, 0.3683, 0.7173], ["Ta", 0.8049, 0.5306, 0.6158], ["O", 0.904, 0.9065, 0.4551], ["O", 0.5659, 0.379, 0.7073], ["O", 0.916, 0.9269, 0.8143], ["O", 0.5039, 0.6931, 0.6967], ["Ta", 0.6139, 0.1069, 0.5193], ["O", 0.5673, 0.1699, 0.8012], ["O", 0.864, 0.3636, 0.9832], ["Ta", 0.7045, 0.6749, 0.924], ["O", 0.0449, 0.7918, 0.5687], ["O", 0.8911, 0.4812, 0.7434], ["O", 0.9548, 0.2917, 0.8912], ["O", 0.5816, 0.8989, 0.7371], ["Ta", 0.9851, 0.5542, 0.7837], ["O", 0.3478, 0.835, 0.8859], ["O", 0.722, 0.772, 0.7887], ["O", 0.7758, 0.143, 0.531], ["O", 0.1455, 0.9293, 0.851], ["O", 0.1436, 0.1999, 0.8483], ["O", 0.7862, 0.4356, 0.6674], ["O", 0.6674, 0.5725, 0.7445], ["O", 0.1207, 0.8368, 0.4876], ["O", 0.9414, 0.6696, 0.8247], ["O", 0.4882, 0.4808, 0.8196], ["Ta", 0.19, 0.8664, 0.8997], ["O", 0.0315, 0.8691, 0.9403], ["O", 0.355, 0.843, 0.4655], ["O", 0.0378, 0.1614, 0.9646], ["O", 0.1049, 0.3993, 0.6061], ["O", 0.4043, 0.396, 0.4666], ["O", 0.8713, 0.9361, 0.9862], ["O", 0.0627, 0.6403, 0.9745], ["O", 0.5039, 0.2901, 0.8793], ["O", 0.5284, 0.9178, 0.8353], ["O", 0.1519, 0.4518, 0.8763], ["Ta", 0.5252, 0.0766, 0.8483], ["O", 0.267, 0.2545, 0.5021], ["O", 0.0406, 0.1032, 0.4662], ["O", 0.3913, 0.3814, 0.9918], ["Ta", 0.6616, 0.9424, 0.6204], ["O", 0.5083, 0.2226, 0.5294], ["O", 0.6986, 0.0326, 0.6703], ["O", 0.7484, 0.2946, 0.7515], ["O", 0.7718, 0.7917, 0.8814], ["O", 0.9335, 0.4436, 0.8248], ["O", 0.2814, 0.2704, 0.917], ["O", 0.1705, 0.6191, 0.6249], ["O", 0.3437, 0.2953, 0.5916], ["O", 0.7263, 0.3258, 0.9087], ["O", 0.0399, 0.8124, 0.6629], ["O", 0.3657, 0.5038, 0.7478], ["O", 0.5207, 0.4406, 0.5494], ["Ta", 0.9316, 0.1563, 0.5092], ["O", 0.9521, 0.9956, 0.5332], ["Ta", 0.7306, 0.9587, 0.7213], ["O", 0.3948, 0.5713, 0.6329], ["O", 0.6521, 0.1168, 0.9868], ["Ta", 0.8341, 0.7936, 0.8284], ["Ta", 0.2674, 0.1941, 0.8016], ["O", 0.943, 0.5297, 0.9062], ["Ta", 0.9827, 0.8441, 0.5175], ["O", 0.2671, 0.5159, 0.9473], ["Hf", 0.2662, 0.4535, 0.6137], ["Ta", 0.6662, 0.1732, 0.9205], ["Ta", 0.0381, 0.7003, 0.6179], ["Ta", 0.5838, 0.5827, 0.5385], ["O", 0.3854, 0.8654, 0.9821], ["O", 0.176, 0.6264, 0.4602], ["O", 0.9911, 0.0506, 0.8867], ["O", 0.3506, 0.2414, 0.7508], ["Ta", 0.8539, 0.4162, 0.8759], ["O", 0.8443, 0.3896, 0.5904], ["O", 0.8989, 0.9276, 0.7182], ["O", 0.5681, 0.5912, 0.4793], ["O", 0.5125, 0.6917, 0.5725], ["O", 0.6513, 0.1459, 0.4612], ["O", 0.8476, 0.7488, 0.5019], ["O", 0.3272, 0.6413, 0.8393], ["Ta", 0.1243, 0.3047, 0.8956], ["Ta", 0.3749, 0.3401, 0.5387], ["O", 0.3155, 0.3735, 0.6717], ["O", 0.0838, 0.3816, 0.9502], ["Ta", 0.5141, 0.676, 0.6363], ["O", 0.982, 0.694, 0.7448], ["O", 0.4825, 0.7231, 0.7876], ["Ta", 0.1032, 0.5623, 0.9255], ["O", 0.6526, 0.5927, 0.6354], ["O", 0.1446, 0.7016, 0.8977], ["O", 0.6943, 0.1296, 0.8608], ["O", 0.5329, 0.8481, 0.6337], ["O", 0.5286, 0.9754, 0.4975], ["Ta", 0.5925, 0.7291, 0.7441], ["O", 0.9495, 0.5833, 0.5857], ["Ta", 0.3137, 0.5121, 0.8039], ["O", 0.8655, 0.2745, 0.4716], ["O", 0.6971, 0.5396, 0.9607], ["Ta", 0.9583, 0.0311, 0.941]]}, "structure_after_r2scan": {"lattice_angstrom": [[11.361, 0.0, 0.0], [0.0, 11.361, 0.0], [0.0, 0.0, 32.166]], "sites_fractional": [["Ge", 0.9824, 0.0064, 0.4236], ["Ge", 0.2832, 0.2828, 0.445], ["Ge", 0.0423, 0.5237, 0.4497], ["Ge", 0.2128, 0.7675, 0.4439], ["Ge", 0.4527, 0.9419, 0.4456], ["Ge", 0.7394, 0.239, 0.435], ["Ge", 0.4802, 0.507, 0.4359], ["Ge", 0.7895, 0.7757, 0.4426], ["Ge", 0.1293, 0.3777, 0.4014], ["Ge", 0.3809, 0.1207, 0.4048], ["Ge", 0.1242, 0.8825, 0.39], ["Ge", 0.3552, 0.6411, 0.397], ["Ge", 0.6252, 0.3871, 0.3984], ["Ge", 0.8565, 0.1316, 0.3853], ["Ge", 0.6158, 0.8621, 0.402], ["Ge", 0.8909, 0.6237, 0.4019], ["Ge", 0.0042, 0.2554, 0.3528], ["Ge", 0.258, 0.0095, 0.3529], ["Ge", 0.9993, 0.7483, 0.3517], ["Ge", 0.2494, 0.4998, 0.3533], ["Ge", 0.5028, 0.249, 0.3557], ["Ge", 0.7354, 0.9881, 0.3516], ["Ge", 0.4983, 0.7426, 0.353], ["Ge", 0.7565, 0.5054, 0.3547], ["Ge", 0.125, 0.125, 0.309], ["Ge", 0.375, 0.375, 0.309], ["Ge", 0.125, 0.625, 0.309], ["Ge", 0.375, 0.875, 0.309], ["Ge", 0.625, 0.125, 0.309], ["Ge", 0.875, 0.375, 0.309], ["Ge", 0.625, 0.625, 0.309], ["Ge", 0.875, 0.875, 0.309], ["Ge", 0.0, 0.0, 0.2649], ["Ge", 0.25, 0.25, 0.2649], ["Ge", 0.0, 0.5, 0.2649], ["Ge", 0.25, 0.75, 0.2649], ["Ge", 0.5, 0.0, 0.2649], ["Ge", 0.75, 0.25, 0.2649], ["Ge", 0.5, 0.5, 0.2649], ["Ge", 0.75, 0.75, 0.2649], ["Ge", 0.125, 0.375, 0.2207], ["Ge", 0.375, 0.125, 0.2207], ["Ge", 0.125, 0.875, 0.2207], ["Ge", 0.375, 0.625, 0.2207], ["Ge", 0.625, 0.375, 0.2207], ["Ge", 0.875, 0.125, 0.2207], ["Ge", 0.625, 0.875, 0.2207], ["Ge", 0.875, 0.625, 0.2207], ["Ge", 0.0, 0.25, 0.1766], ["Ge", 0.25, 0.0, 0.1766], ["Ge", 0.0, 0.75, 0.1766], ["Ge", 0.25, 0.5, 0.1766], ["Ge", 0.5, 0.25, 0.1766], ["Ge", 0.75, 0.0, 0.1766], ["Ge", 0.5, 0.75, 0.1766], ["Ge", 0.75, 0.5, 0.1766], ["Ge", 0.125, 0.125, 0.1324], ["Ge", 0.375, 0.375, 0.1324], ["Ge", 0.125, 0.625, 0.1324], ["Ge", 0.375, 0.875, 0.1324], ["Ge", 0.625, 0.125, 0.1324], ["Ge", 0.875, 0.375, 0.1324], ["Ge", 0.625, 0.625, 0.1324], ["Ge", 0.875, 0.875, 0.1324], ["Ge", 0.0028, 0.0001, 0.0866], ["Ge", 0.2494, 0.2475, 0.0866], ["Ge", 0.9965, 0.5073, 0.0875], ["Ge", 0.2445, 0.7537, 0.0855], ["Ge", 0.4924, 0.0031, 0.089], ["Ge", 0.7517, 0.2523, 0.0912], ["Ge", 0.4976, 0.502, 0.0884], ["Ge", 0.7483, 0.7484, 0.0889], ["Ge", 0.1243, 0.381, 0.045], ["Ge", 0.3645, 0.1134, 0.0395], ["Ge", 0.1066, 0.8638, 0.0371], ["Ge", 0.3817, 0.633, 0.0425], ["Ge", 0.6261, 0.3735, 0.0481], ["Ge", 0.8886, 0.1469, 0.0474], ["Ge", 0.6224, 0.8791, 0.0485], ["Ge", 0.8698, 0.6315, 0.0416], ["Ge", 0.9868, 0.2924, 0.9949], ["Ge", 0.2615, 0.9605, 0.9932], ["Ge", 0.9541, 0.7588, 0.9835], ["Ge", 0.271, 0.4875, 0.003], ["Ge", 0.5275, 0.2212, 0.0086], ["Ge", 0.7479, 0.0203, 0.0148], ["Ge", 0.4941, 0.7765, 0.0002], ["Ge", 0.7606, 0.4773, 0.003], ["O", 0.5191, 0.0624, 0.9075], ["O", 0.7017, 0.5318, 0.8771], ["Hf", 0.0109, 0.0517, 0.8247], ["Ta", 0.722, 0.1907, 0.7986], ["O", 0.0044, 0.4788, 0.5], ["O", 0.2828, 0.4787, 0.5488], ["Ta", 0.7167, 0.4245, 0.7193], ["O", 0.7003, 0.3494, 0.8294], ["O", 0.8793, 0.1642, 0.8141], ["O", 0.5189, 0.2594, 0.9535], ["O", 0.5766, 0.746, 0.9545], ["O", 0.4722, 0.4825, 0.907], ["Hf", 0.9783, 0.4051, 0.5562], ["Ta", 0.8971, 0.7611, 0.6967], ["O", 0.3414, 0.0966, 0.8324], ["O", 0.2623, 0.3556, 0.8185], ["O", 0.2108, 0.9774, 0.94], ["O", 0.9988, 0.2327, 0.5442], ["O", 0.7189, 0.5694, 0.5576], ["O", 0.1282, 0.0982, 0.7789], ["Ta", 0.4359, 0.7563, 0.845], ["O", 0.7964, 0.0968, 0.9322], ["O", 0.7236, 0.7713, 0.702], ["O", 0.7468, 0.8474, 0.6056], ["Ta", 0.5651, 0.4176, 0.8611], ["O", 0.546, 0.6898, 0.876], ["Ta", 0.3895, 0.3574, 0.9322], ["O", 0.8752, 0.6382, 0.6514], ["O", 0.1339, 0.5262, 0.7818], ["O", 0.5865, 0.0335, 0.573], ["O", 0.8258, 0.7151, 0.9518], ["O", 0.7259, 0.0513, 0.7634], ["Ta", 0.3877, 0.358, 0.7149], ["Ta", 0.7847, 0.5189, 0.6126], ["O", 0.888, 0.9025, 0.4518], ["O", 0.549, 0.3671, 0.7066], ["O", 0.9006, 0.9179, 0.8131], ["O", 0.4894, 0.6818, 0.694], ["Ta", 0.5965, 0.0992, 0.5161], ["O", 0.5511, 0.1599, 0.8003], ["O", 0.8479, 0.3586, 0.9833], ["Ta", 0.6917, 0.667, 0.923], ["O", 0.0228, 0.7768, 0.5645], ["O", 0.8764, 0.4678, 0.7405], ["O", 0.9302, 0.2861, 0.8908], ["O", 0.5625, 0.887, 0.7349], ["Ta", 0.97, 0.5442, 0.7801], ["O", 0.3294, 0.824, 0.8848], ["O", 0.7064, 0.7652, 0.7853], ["O", 0.7586, 0.1248, 0.5283], ["O", 0.1275, 0.917, 0.8501], ["O", 0.1254, 0.1915, 0.8498], ["O", 0.7675, 0.4256, 0.665], ["O", 0.6542, 0.5625, 0.742], ["O", 0.1014, 0.8232, 0.4835], ["O", 0.9239, 0.6601, 0.8205], ["O", 0.4694, 0.4667, 0.8181], ["Ta", 0.1714, 0.8556, 0.8992], ["O", 0.0157, 0.8608, 0.9401], ["O", 0.3383, 0.8477, 0.4641], ["O", 0.0325, 0.1644, 0.958], ["O", 0.091, 0.3915, 0.5999], ["O", 0.3933, 0.3949, 0.4626], ["O", 0.8521, 0.935, 0.9839], ["O", 0.0499, 0.6274, 0.9734], ["O", 0.481, 0.278, 0.8772], ["O", 0.5061, 0.9126, 0.8343], ["O", 0.1335, 0.4258, 0.8802], ["Ta", 0.5041, 0.0719, 0.8482], ["O", 0.2501, 0.2586, 0.4982], ["O", 0.0274, 0.0962, 0.4658], ["O", 0.3813, 0.3745, 0.9922], ["Ta", 0.6285, 0.9405, 0.618], ["O", 0.4882, 0.2158, 0.5229], ["O", 0.6735, 0.0242, 0.6687], ["O", 0.7339, 0.2835, 0.7499], ["O", 0.7573, 0.7795, 0.8788], ["O", 0.9188, 0.4348, 0.8221], ["O", 0.2629, 0.2567, 0.9201], ["O", 0.1502, 0.6085, 0.6222], ["O", 0.3306, 0.2903, 0.5875], ["O", 0.7001, 0.3221, 0.9058], ["O", 0.0185, 0.8035, 0.6589], ["O", 0.3508, 0.4962, 0.7443], ["O", 0.5112, 0.4331, 0.5446], ["Ta", 0.9168, 0.1438, 0.5084], ["O", 0.9366, 0.9822, 0.5307], ["Ta", 0.7105, 0.9495, 0.7188], ["O", 0.3739, 0.5686, 0.6301], ["O", 0.6407, 0.1155, 0.9856], ["Ta", 0.8176, 0.7841, 0.8257], ["Ta", 0.2449, 0.1923, 0.8013], ["O", 0.927, 0.5252, 0.9027], ["Ta", 0.9639, 0.8321, 0.513], ["O", 0.2558, 0.5012, 0.9465], ["Hf", 0.2512, 0.4457, 0.6098], ["Ta", 0.6506, 0.1671, 0.9197], ["Ta", 0.0185, 0.6899, 0.6142], ["Ta", 0.5706, 0.5779, 0.5349], ["O", 0.3765, 0.8607, 0.9802], ["O", 0.1672, 0.6181, 0.4561], ["O", 0.9769, 0.0397, 0.887], ["O", 0.3286, 0.2363, 0.7501], ["Ta", 0.8361, 0.4105, 0.8726], ["O", 0.8224, 0.3783, 0.5865], ["O", 0.8789, 0.9193, 0.7148], ["O", 0.5558, 0.5919, 0.476], ["O", 0.4971, 0.6847, 0.5694], ["O", 0.6359, 0.1426, 0.4582], ["O", 0.8269, 0.74, 0.4963], ["O", 0.3094, 0.6332, 0.8371], ["Ta", 0.0996, 0.28, 0.9015], ["Ta", 0.3624, 0.3372, 0.5347], ["O", 0.3013, 0.3658, 0.6682], ["O", 0.0608, 0.38, 0.9521], ["Ta", 0.4953, 0.6698, 0.6328], ["O", 0.964, 0.6833, 0.7408], ["O", 0.4669, 0.7106, 0.786], ["Ta", 0.0855, 0.5474, 0.9239], ["O", 0.6308, 0.5798, 0.6313], ["O", 0.13, 0.6898, 0.8976], ["O", 0.6761, 0.1226, 0.86], ["O", 0.5016, 0.8427, 0.6316], ["O", 0.5241, 0.9625, 0.4942], ["Ta", 0.5749, 0.7181, 0.7418], ["O", 0.9322, 0.5683, 0.5839], ["Ta", 0.3004, 0.5068, 0.8007], ["O", 0.8506, 0.2665, 0.4728], ["O", 0.6858, 0.5306, 0.9586], ["Ta", 0.9447, 0.0261, 0.9416]]}, "definitions": "The barrier for holes is the channel's valence edge less the insulator's, and that for electrons is the insulator's conduction edge less the channel's. By our own rule, the glass's valence edge passes over one filled level for every 20 anions, which in oxides usually puts it 0.2 to 0.7 eV under the highest, and with nitrogen can put it further. Its conduction edge passes over up to as many empty levels that are spread over fewer than ten atoms.", "run_times": ["r²SCAN and HSE06 on the channel's crystal in our DFT code (8 atoms): 44 s on 16 vCPUs (Intel Xeon).", "melt, quench and vibrations of the glass with PET-MAD, 6 runs (100 atoms): 1,590 to 1,985 s each on 4 vCPUs (AMD EPYC).", "r²SCAN relaxation of the glass in our DFT code, 6 runs (100 atoms): 165 to 435 s each on 16 vCPUs (AMD EPYC, Intel Xeon).", "levels of the glass in our DFT code, once with HSE06 and twice with dielectric-dependent PBE0, 6 runs (100 atoms): 236 to 501 s each on 16 vCPUs (AMD EPYC).", "melt and quench of the insulator on the channel with PET-MAD, 10 runs (218 atoms): 527 to 1,132 s each on 16 vCPUs (AMD EPYC, Intel Xeon).", "r²SCAN relaxation of the stack in our DFT code, 10 runs (218 atoms): 259 to 676 s each on 16 vCPUs (AMD EPYC, Intel Xeon)."]}